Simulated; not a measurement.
{"formula": "CsCmSiS4", "space_group": "Pnma", "property": "electric field gradients and quadrupole couplings", "method": {"name": "r²SCAN+rVV10", "program": "dft", "known_error": "In our tests on 74 crystals, none a known magnet or with a U, 83 quadrupole couplings lay typically 10% from the measured ones, but small ones can be far off, and in four salts with nearly degenerate d orbitals Fe's Mössbauer splittings were mostly 1.6 to 3 times too large."}, "notes": ["The gradients are for atoms at rest. Vzz is the tensor's principal value of largest size. A coupling is the size of eQVzz/h, for the isotope's tabulated quadrupole moment Q (Stone, IAEA, INDC(NDS)-0833, 2021). A site's number counts its element's sites in the structure's order.", "Spin–orbit coupling is left out, which can move the gradients at and beside Cm. In our tests it moved some heavy elements' by next to nothing, and Bi's in Bi₂Se₃ by over half.", "The gradients are those of the magnetic state, whose order, uneven filling of the orbitals or slight distortion can give a site a gradient or an asymmetry that the structure's symmetry forbids. Where it makes a site's atoms differ, the largest is given. An NQR line leaves out the hyperfine field of that order, which would split it.", "The remaining notes are on the crystal's structure and ground state.", "Nearly all the compounds of Cm from which the hull is built are copies of like elements' compounds, so a missing competing phase is likelier than usual.", "The gap in r²SCAN+rVV10 is typically 20 to 30% too narrow, by our tests.", "With spin–orbit coupling a gap in r²SCAN+rVV10 is usually too narrow, so it needn't be nearer the real one than the gap without.", "r²SCAN+rVV10 can choose the wrong magnetic order, or give one to a crystal that really has none."], "caution": "Some of these results are doubtful; see the notes after them.", "values": {"sites": {"Cs": {"Vzz_1e21_V_per_m2": 6.7, "asymmetry": 0.02, "isotope": "133Cs", "quadrupole_coupling_size_MHz": 0.556, "highest_NQR_line_MHz": 0.119}, "Cm": {"Vzz_1e21_V_per_m2": null}, "Si": {"Vzz_1e21_V_per_m2": -1.11, "asymmetry": 0.33}, "S1": {"Vzz_1e21_V_per_m2": 8.16, "asymmetry": 0.03, "Vzz_axis": "towards a neighbouring Si", "isotope": "33S", "quadrupole_coupling_size_MHz": 13.7, "highest_NQR_line_MHz": 6.85}, "S2": {"Vzz_1e21_V_per_m2": 10.1, "asymmetry": 0.39, "Vzz_axis": "towards a neighbouring Si", "isotope": "33S", "quadrupole_coupling_size_MHz": 17.0, "highest_NQR_line_MHz": 8.7}, "S3": {"Vzz_1e21_V_per_m2": 8.31, "asymmetry": 0.08, "Vzz_axis": "towards a neighbouring Si", "isotope": "33S", "quadrupole_coupling_size_MHz": 13.9, "highest_NQR_line_MHz": 6.98}}}, "structure": {"cell": {"a": 17.667, "b": 6.665, "c": 6.368}, "sites": [["Cs", "4c", 0.2179, 0.25, 0.0048], ["Cm", "4c", 0.4777, 0.25, 0.2062], ["Si", "4c", 0.415, 0.25, 0.7104], ["S", "4c", 0.0305, 0.25, 0.8785], ["S", "4c", 0.3435, 0.25, 0.4476], ["S", "8d", 0.1026, 0.4995, 0.4126]], "relaxed_in": "r²SCAN+rVV10", "starting_structure": "a guess, made by putting other elements into another crystal's structure, with its cell estimated from like compounds, by learned potentials and a fit to DFT's volumes"}, "ground_state": {"method": "r²SCAN+rVV10", "program": "dft", "energy_above_hull_meV_per_atom": 6, "magnetic_order": "antiferromagnetic"}, "notes_on_the_results": {"notes": ["In 10²¹ V/m², Vzz comes out as −26.9 (asymmetry 0.99) at Cm. That isn't given as a value, since the f shell may be partly filled, and this calculation can't be relied on for which of its orbitals are filled.", "By Löwdin's projections, S1's p orbital along the axis of Vzz holds 1.38 electrons, and the two across it 1.65 each on average; S2's p orbital along the axis of Vzz holds 1.36 electrons, and the two across it 1.66 each on average; S3's p orbital along the axis of Vzz holds 1.38 electrons, and the two across it 1.63 each on average. These counts move charge from anions to cations, so they compare only between sites with like neighbours, and to about 0.03 electron. In our tests such counts followed large changes of a gradient, but not always those of about 10%.", "Where the asymmetry is near 1, Vzz's sign and axis say little.", "The remaining notes are on the crystal's structure and ground state.", "The crystal lies 6 meV per atom above another structure of this formula, one built by analogy with a form of CsGdSiS₄, in space group P2_12_12_1."]}, "run_times": {"this_property": ["r²SCAN+rVV10 single point with electric field gradients (28 atoms, 60 k-points, spin-polarised): 98 s on 16 vCPUs (Intel Xeon).", "r²SCAN+rVV10 single point (28 atoms, 60 k-points, spin-polarised): 2.6 min on 16 vCPUs (Intel Xeon).", "Together these used 67 vCPU-minutes."]}}